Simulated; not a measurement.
{"formula": "CdCr2Se4", "space_group": "Fd-3m", "property": "relaxed structure and ground state", "method": {"name": "optB88-vdW", "program": "VASP 6.6.1", "in_general": "The crystal is relaxed with density functional theory in VASP, a plane-wave PAW code, using optB88-vdW, a nonlocal van der Waals functional, with spin. DFT starts from a learned potential's guess (PET-MAD or PET-OMat) where that lies near the starting structure, and from the starting structure too where the guess goes far. A few collinear magnetic orders are tried wherever a moment survives, and the relaxation keeps the starting symmetry unless such an order lowers it. All this is at 0 K, for perfectly ordered crystals, without zero-point energy, spin–orbit coupling or a Hubbard U. VASP gives the energies, forces and stresses, and our own optimiser moves the atoms and the cell, with the stress corrected for the finite cutoff.", "caveats": ["This functional's exchange is a GGA's, which makes a magnetic insulator's gap far too narrow, or closes it. In our test rev-vdW-DF2 gave NiCl₂ 1.0 eV, where HSE06 gave 4.2."]}, "notes": ["This functional's exchange is a GGA's, which makes a magnetic insulator's gap far too narrow, or closes it. In our test rev-vdW-DF2 gave NiCl₂ 1.0 eV, where HSE06 gave 4.2."], "structure": {"origin_choice": 2, "cell": {"a": 10.848}, "sites": [["Cd", "8a", 0.125, 0.125, 0.125], ["Cr", "16d", 0.5, 0.5, 0.5], ["Se", "32e", 0.2651, 0.2651, 0.2651]], "relaxed_in": "optB88-vdW", "starting_structure": "a measured one from the Crystallography Open Database", "before_relaxation": {"space_group": "Fd-3m", "origin_choice": 2, "cell": {"a": 10.74}, "sites": [["Cd", "8a", 0.125, 0.125, 0.125], ["Cr", "16d", 0.5, 0.5, 0.5], ["Se", "32e", 0.2644, 0.2644, 0.2644]]}}, "values": {"volume_Å3_per_atom": 22.8, "density_g_per_cm3": 5.54, "formation_energy_eV_per_atom": -0.573, "band_gap_eV": 0.37, "least_direct_gap_eV": 0.45, "magnetic_order": "ferromagnetic", "net_spin_moment_μB_per_formula_unit": 6.0, "largest_atomic_spin_moment_μB": 2.87}, "measured": ["Measured at an unlisted temperature: a = 10.740 Å (Raccah et al., Journal of Applied Physics, 1966; COD 9012053). The relaxed volume is 3.0% larger. In the measured cell, the relaxed fractional coordinates put every atom within 0.02 Å of its measured place."], "notes_on_the_results": {"notes": ["Relaxed CdCr₂Se₄: space group Fd-3m, 14 atoms in the primitive cell, 22.80 Å³ per atom, 5.54 g/cm³", "Neighbours: Cd has 4 Se at 2.63 Å [CdSe₄ tetrahedron]. Cr has 6 Se at 2.56 Å [CrSe₆ octahedron, angles 82 to 98°]. Se has 3 Cr at 2.56 Å and 1 Cd at 2.63 Å. The shortest Cr–Cr distance is 3.84 Å.", "Formation energy: −0.573 eV per atom, from hcp Cd (space group P6_3/mmc), antiferromagnetic bcc Cr (space group Im-3m) and trigonal Se (space group P3_121).", "Magnetism: ferromagnetic, with a net moment of 6.00 μB per formula unit (μ₀M = 0.438 T). The moments within atomic spheres, whose radii are about 0.4 of each atom's shortest bond and so grow with it, are Cr 2.87, Se −0.08 μB.", "This is the lowest state found from six collinear starts. On the structure relaxed from parallel spins, rougher runs with fewer k-points give the states these energies in meV per Cr, by the share of Cr–Cr pairs that are opposed: parallel, 0; 1/4 at 3.84 Å and half at 6.64 Å, +13.7; 1/3 at 3.84 Å and 2/3 at 6.64 Å, +17.2; 2/3 at 3.84 Å and 1/3 at 6.64 Å, +45. With each relaxed and with the full k-points, the best other state lies 13.7 meV per Cr higher. The gap depends on that small lead: on the k-points of the final runs in optB88-vdW, the opposed order at +13.7 meV per Cr has a gap about 0.4 eV wider than this one's. The list leaves out further states, from +57 up.", "Band gap (optB88-vdW): 0.37 eV, from the top of the valence bands at a point near k = (0.29, 0.29, 0) in the majority spin to the bottom of the conduction bands at Γ in the other. At their nearest, the two edges' k-points lie 0.23 Å⁻¹ apart. The least direct gap within one spin is 0.45 eV, at Γ. Here k is in the reciprocal axes of the conventional cell."]}, "run_times": {"this_calculation": ["VASP, optB88-vdW single point, 6 runs (14 atoms): from 52 s (16 k-points, spin-polarised, light settings) to 2.5 min (4×4×4 k-mesh, spin-polarised) on 16 vCPUs, summing to 7.5 min.", "VASP, optB88-vdW single point, 4 runs (28 atoms, spin-polarised): from 1.9 min (16 k-points, light settings) to 5.0 min (32 k-points) on 32 vCPUs (Intel Xeon), summing to 13 min.", "The learned potential PET-OMat, finite-difference Hessian to precondition DFT's relaxation, 2 runs: 8 s (14 atoms) and 11 s (28 atoms) on 4 vCPUs (AMD EPYC).", "VASP, optB88-vdW relaxation (14 atoms, 3×3×3 k-mesh, spin-polarised, 3 steps): 4.9 min on 16 vCPUs (AMD EPYC).", "VASP, optB88-vdW relaxation (28 atoms, 25 k-points, spin-polarised, 3 steps): 11 min on 32 vCPUs (Intel Xeon).", "VASP, optB88-vdW single point with band energies (14 atoms, 4×4×4 k-mesh, bands at 42 k-points, spin-polarised): 7.2 min on 16 vCPUs (AMD EPYC).", "Together these used 18 vCPU-hours."]}}